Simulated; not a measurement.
{"series": "Exchange of hydroxide, oxide or water for C₃H₄O₄, to give V(V) with 1 × malonate, at a net charge of q", "what_changes": "the net charge q, by protons", "about": "These values are gathered from the members' own records, and the series may have further members that aren't given here. A pair of members is compared in the methods that have both. The methods disagree on it if two put it in opposite orders, each by more than any stated margin, and it's otherwise too close to tell if one is within that margin. Signs are counted likewise. A percentage is null where the mean size is within the margin. Agreement between methods doesn't show that they're right.", "quantities": [{"quantity": "log₁₀ K of exchange, with 12 outer waters", "methods_and_checks": ["Single points in def2-TZVPD and SMD water, with any CCSD(T) in a local approximation (DLPNO) and near its basis limit, on B3LYP-D4's structures and vibrations of the lowest forms that a learned potential proposed, at 25 °C. Any CCSD(T) has ωB97M-V's outer waters. All methods share their arrangements, which scatter by about 6 kJ/mol a solute, so small differences between members may be chance. We found too few measured constants of this sort to check it. As a rough guide, this is the check of our binding constants. Against 553 binding constants that were measured, or follow from measured constants, ωB97M-V's values with 12 outer waters were 2.5 powers of ten off on average (50% of their mean size), with a mean error of +1.8.", "The local approximation can err more for a metal's oxo ions than for other species. On seven such reactions it was within 0.04 eV of canonical CCSD(T) for four, and off by 1.0, 2.2 and 2.3 powers of ten for the rest, the last being for HMnO₄'s pKa with no outer waters, which it puts at −2.0 against the canonical −4.3 (about 50% off)."], "members": [{"member": "q = +1", "note": "[VO₂(H₂O)₄]⁺ + C₃H₄O₄ ⇌ [VO₂(C₃H₄O₄)(H₂O)₃]⁺ + H₂O.", "ωB97M-V": -3.5, "PBE0-D3(BJ)": -3.7, "r²SCAN-D4": -3.8}, {"member": "q = 0", "note": "[VO(OH)₃] + C₃H₄O₄ ⇌ [VO(C₃H₂O₄)(OH)(H₂O)₂]. Its record lists a doubt.", "ωB97M-V": 2.1, "PBE0-D3(BJ)": -1.0, "r²SCAN-D4": 1.8}, {"member": "q = −1", "note": "[VO₂(OH)₂]⁻ + C₃H₄O₄ ⇌ [VO₂(C₃H₂O₄)(H₂O)]⁻ + H₂O. Its record lists a doubt.", "ωB97M-V": 2.7, "PBE0-D3(BJ)": 0.7, "r²SCAN-D4": 1.3}]}, {"quantity": "log₁₀ K of exchange, with no outer waters", "methods_and_checks": ["Single points in def2-TZVPD and SMD water, with any CCSD(T) in a local approximation (DLPNO) and near its basis limit, on B3LYP-D4's structures and vibrations of the lowest forms that a learned potential proposed, at 25 °C. Each species' form was chosen by ωB97M-V, allowing for outer waters, and so needn't be its lowest without them, or in another method. We found too few measured constants of this sort to check it. As a rough guide, this is the check of our binding constants. Against 553 binding constants that were measured, or follow from measured constants, ωB97M-V's values with no outer waters were 9.3 powers of ten off on average (185% of their mean size), with a mean error of +9.3.", "The local approximation can err more for a metal's oxo ions than for other species. On seven such reactions it was within 0.04 eV of canonical CCSD(T) for four, and off by 1.0, 2.2 and 2.3 powers of ten for the rest, the last being for HMnO₄'s pKa with no outer waters, which it puts at −2.0 against the canonical −4.3 (about 50% off)."], "members": [{"member": "q = +1", "note": "[VO₂(H₂O)₄]⁺ + C₃H₄O₄ ⇌ [VO₂(C₃H₄O₄)(H₂O)₃]⁺ + H₂O.", "ωB97M-V": -1.2, "PBE0-D3(BJ)": -0.3, "r²SCAN-D4": -0.3, "LC-ωPBE-D3(BJ)": -0.9, "CCSD(T)": -1.7}, {"member": "q = 0", "note": "[VO(OH)₃] + C₃H₄O₄ ⇌ [VO(C₃H₂O₄)(OH)(H₂O)₂]. Its record lists a doubt.", "ωB97M-V": -4.7, "PBE0-D3(BJ)": -5.4, "r²SCAN-D4": -3.0, "LC-ωPBE-D3(BJ)": -5.2}, {"member": "q = −1", "note": "[VO₂(OH)₂]⁻ + C₃H₄O₄ ⇌ [VO₂(C₃H₂O₄)(H₂O)]⁻ + H₂O. Its record lists a doubt.", "ωB97M-V": 1.7, "PBE0-D3(BJ)": 1.5, "r²SCAN-D4": 2.2, "LC-ωPBE-D3(BJ)": 2.2}]}, {"quantity": "the product's shortest bond from the centre to that ligand, in Å", "methods_and_checks": ["B3LYP-D4 in C-PCM water, with no outer waters. Each species' form was chosen by ωB97M-V, allowing for outer waters, and so needn't be its lowest without them, or in another method."], "members": [{"member": "q = +1", "note": "In [VO₂(C₃H₄O₄)(H₂O)₃]⁺.", "B3LYP-D4": 2.3}, {"member": "q = 0", "note": "In [VO(C₃H₂O₄)(OH)(H₂O)₂].", "B3LYP-D4": 1.867}, {"member": "q = −1", "note": "In [VO₂(C₃H₂O₄)(H₂O)]⁻.", "B3LYP-D4": 1.942}]}]}